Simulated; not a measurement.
{"formula": "V2MoSn", "space_group": "P4/mmm", "property": "magnetic ground state among collinear orders", "method": {"name": "r²SCAN", "program": "dft", "known_error": "On metals of V to Ni other than oxides and halides in our tests, it told rightly whether a magnet has a net moment or is an antiferromagnet in 82 of 96, made strong magnets' net moments 14% too large on average, and gave moments to 13 of 22 that have no magnetic order. Its competing phases and elements may have used any of our builds. Put on one zero, their energies agreed within 0.13 meV per atom in nine of ten, but about one magnetic run in fifty ended in another state."}, "notes": ["The moments are spins alone, and a site's is that within a sphere whose radius is about 0.4 of its atom's shortest bond.", "The values with spin–orbit coupling rest on a further run, with no atom moved and the spins started along c. All the others leave it out.", "The polarisation is averaged over about 0.1 eV.", "Moments that are too large can reverse the polarisation's sign, as they do in iron.", "r²SCAN puts grey tin, the reference for Sn, about 0.1 eV per atom too far below white tin, the metal (against the real difference in Mehl et al., arXiv:2010.07168). So a metal's formation energy can be about 0.1 eV too high for each Sn atom, as our fit to measured intermetallics also finds, with a wide scatter. That changes its energy above the hull only where elemental Sn is a competing phase.", "In our tests r²SCAN made most magnetic metals' net moments too large, a few by over half. A weak moment can be several times too large, and even a large one may not be real."], "caution": "Some of these results are doubtful; see the notes after them.", "structure": {"cell": {"a": 3.287, "c": 5.83}, "sites": [["V", "2g", 0, 0, 0.2223], ["Mo", "1c", 0.5, 0.5, 0], ["Sn", "1d", 0.5, 0.5, 0.5]], "relaxed_in": "r²SCAN", "starting_structure": "a calculated one from the Alexandria database"}, "values": {"magnetic_order": "ferromagnetic", "kind_of_order_is_decided_in_this_method": false, "net_moment_μB_per_formula_unit": 0.63, "magnetisation_T": 0.12, "site_moments_μB": {"V": 0.4, "Mo": -0.19}, "spin_polarisation_at_fermi_level_percent": 1, "with_spin_orbit": {"sizes_of_spin_moments_μB": {"V": 0.4, "Mo": 0.18}, "net_spin_moment_μB_per_formula_unit": 0.63}, "without_it_on_the_same_k_points": {"sizes_of_spin_moments_μB": {"V": 0.4, "Mo": 0.19}, "net_spin_moment_μB_per_formula_unit": 0.63}, "list_of_orders": [{"order": "parallel spins", "energy_meV_per_magnetic_atom": 0}, {"order": "spins opposed in all of the V–V pairs at 2.58 Å, all at 3.23 Å and none at 3.29 Å (0.7 μB on V and no moment on Mo)", "energy_meV_per_magnetic_atom": 0.3}, {"order": "spins opposed in none of the V–V pairs at 2.58 Å, all at 3.23 Å and none at 3.29 Å (0.1 μB on Mo)", "energy_meV_per_magnetic_atom": 5.6}]}, "ground_state": {"method": "r²SCAN", "program": "dft", "energy_above_hull_meV_per_atom": 107}, "notes_on_the_results": {"notes": ["By their coarse meshes of k-points, the list's energies can be several meV off.", "The magnetic order is undecided, since the lowest states are too close to rank with confidence. The values are for one of them. DFT often gives a metal weak moments that the real one lacks, so this one's may not be real.", "This is the lowest state found from 14 collinear starts. The list's distances and energies, per V, are from rougher runs with fewer k-points, on the structure relaxed from parallel spins. The list leaves out further states, from +7.7 up."]}}